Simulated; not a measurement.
{"series": "Ions by the loss of NHtBu from MH2(NHtBu), in the gas", "what_changes": "the central atom, M", "about": "These values are gathered from the members' own records, and the series may have further members that aren't given here. A pair of members is compared in the methods that have both. The methods disagree on it if two put it in opposite orders, each by more than any stated margin, and it's otherwise too close to tell if one is within that margin. Signs are counted likewise. A percentage is null where the mean size is within the margin. Agreement between methods doesn't show that they're right.", "quantities": [{"quantity": "the threshold at 0 K of dissociative attachment, with the electron on what is lost, in eV", "methods_and_checks": ["A threshold is the least energy that an electron has to bring for the parts at rest, with no barrier or resonance calculated, and a negative one means that the step gives out energy. Single points in PySCF, in a triple-zeta basis with diffuse functions (quadruple zeta for CCSD(T)), on ωB97X-D3(BJ) structures, with a shared spin–orbit shift and, unless the value is vertical, zero-point energy. A member may never have been made. Each ion has the lowest form that any start reached. Other isomers weren't searched for, and may lie lower. Thresholds of attachment aren't checked against measurements."], "members": [{"member": "e⁻ + BH2(NHtBu) → BH2 + NHtBu⁻", "ωB97M-V": 5.16, "PBE0-D3(BJ)": 5.12, "r²SCAN-D4": 4.91, "B2GP-PLYP-D3(BJ)": 5.05, "CCSD(T)": 5.03}, {"member": "e⁻ + AlH2(NHtBu) → AlH2 + NHtBu⁻", "ωB97M-V": 3.7, "PBE0-D3(BJ)": 3.55, "r²SCAN-D4": 3.47, "B2GP-PLYP-D3(BJ)": 3.65, "CCSD(T)": 3.6}, {"member": "e⁻ + GaH2(NHtBu) → GaH2 + NHtBu⁻", "ωB97M-V": 2.97, "PBE0-D3(BJ)": 2.98, "r²SCAN-D4": 2.89, "B2GP-PLYP-D3(BJ)": 3.07, "CCSD(T)": 3.03}, {"member": "e⁻ + InH2(NHtBu) → InH2 + NHtBu⁻", "ωB97M-V": 2.3, "PBE0-D3(BJ)": 2.28, "r²SCAN-D4": 2.17, "B2GP-PLYP-D3(BJ)": 2.36, "CCSD(T)": 2.31}, {"member": "e⁻ + SiH2(NHtBu) → SiH2 + NHtBu⁻", "ωB97M-V": 2.38, "PBE0-D3(BJ)": 2.73, "r²SCAN-D4": 2.74, "B2GP-PLYP-D3(BJ)": 2.58, "CCSD(T)": 2.39}, {"member": "e⁻ + PH2(NHtBu) → PH2 + NHtBu⁻", "ωB97M-V": 2.36, "PBE0-D3(BJ)": 2.34, "r²SCAN-D4": 2.13, "B2GP-PLYP-D3(BJ)": 2.29, "CCSD(T)": 2.23}, {"member": "e⁻ + AsH2(NHtBu) → AsH2 + NHtBu⁻", "ωB97M-V": 1.76, "PBE0-D3(BJ)": 1.83, "r²SCAN-D4": 1.65, "B2GP-PLYP-D3(BJ)": 1.79, "CCSD(T)": 1.71}, {"member": "e⁻ + SbH2(NHtBu) → SbH2 + NHtBu⁻", "ωB97M-V": 1.58, "PBE0-D3(BJ)": 1.64, "r²SCAN-D4": 1.47, "B2GP-PLYP-D3(BJ)": 1.62, "CCSD(T)": 1.55}], "agreement": {"margin": 0.05, "all methods": {"on_each_member's_sign": {"agree": 8, "disagree": 0}, "on_each_pair's_order": {"agree": 26, "disagree": 1, "too_close_to_tell": 1}}, "PBE0-D3(BJ) against ωB97M-V": {"on_each_member's_sign": {"agree": 8, "disagree": 0}, "on_each_pair's_order": {"agree": 27, "disagree": 0, "too_close_to_tell": 1}, "mean_difference": 0.0325, "mean_absolute_difference_as_percent_of_the_mean_size": 3.2, "mean_absolute_difference_in_changes_between_members_as_percent_of_their_mean_size": 11.7}, "r²SCAN-D4 against ωB97M-V": {"on_each_member's_sign": {"agree": 8, "disagree": 0}, "on_each_pair's_order": {"agree": 26, "disagree": 0, "too_close_to_tell": 2}, "mean_difference": -0.0975, "mean_absolute_difference_as_percent_of_the_mean_size": 6.8, "mean_absolute_difference_in_changes_between_members_as_percent_of_their_mean_size": 14.7}, "B2GP-PLYP-D3(BJ) against ωB97M-V": {"on_each_member's_sign": {"agree": 8, "disagree": 0}, "on_each_pair's_order": {"agree": 26, "disagree": 1, "too_close_to_tell": 1}, "mean_difference": 0.025, "mean_absolute_difference_as_percent_of_the_mean_size": 3.0, "mean_absolute_difference_in_changes_between_members_as_percent_of_their_mean_size": 9.1}, "CCSD(T) against ωB97M-V": {"on_each_member's_sign": {"agree": 8, "disagree": 0}, "on_each_pair's_order": {"agree": 26, "disagree": 1, "too_close_to_tell": 1}, "mean_difference": -0.045, "mean_absolute_difference_as_percent_of_the_mean_size": 2.3, "mean_absolute_difference_in_changes_between_members_as_percent_of_their_mean_size": 6.5}}}, {"quantity": "the threshold at 0 K of dissociative ionisation, in eV", "methods_and_checks": ["A threshold is the least energy that an electron has to bring for the parts at rest, with no barrier or resonance calculated, and a negative one means that the step gives out energy. Single points in PySCF, in a triple-zeta basis with diffuse functions (quadruple zeta for CCSD(T)), on ωB97X-D3(BJ) structures, with a shared spin–orbit shift and, unless the value is vertical, zero-point energy. A member may never have been made. Each ion has the lowest form that any start reached. Other isomers weren't searched for, and may lie lower. The check that follows covers only the members that are marked as within it. On 16 measured thresholds of dissociative ionisation (of halomethanes, three hydrides and three carbonyls), ωB97M-V is off by a mean of 0.25 eV (2.1%), which passes the limit of 3% that was set beforehand, as do its trends."], "members": [{"member": "e⁻ + BH2(NHtBu) → BH2⁺ + NHtBu + 2 e⁻", "ωB97M-V": 14.06, "PBE0-D3(BJ)": 14.15, "r²SCAN-D4": 14.09, "B2GP-PLYP-D3(BJ)": 13.99, "CCSD(T)": 14.05}, {"member": "e⁻ + AlH2(NHtBu) → AlH2⁺ + NHtBu + 2 e⁻", "ωB97M-V": 11.4, "PBE0-D3(BJ)": 11.37, "r²SCAN-D4": 11.38, "B2GP-PLYP-D3(BJ)": 11.43, "CCSD(T)": 11.51}, {"member": "e⁻ + GaH2(NHtBu) → GaH2⁺ + NHtBu + 2 e⁻", "ωB97M-V": 10.66, "PBE0-D3(BJ)": 10.63, "r²SCAN-D4": 10.68, "B2GP-PLYP-D3(BJ)": 10.75, "CCSD(T)": 10.84}, {"member": "e⁻ + InH2(NHtBu) → InH2⁺ + NHtBu + 2 e⁻", "ωB97M-V": 9.69, "PBE0-D3(BJ)": 9.59, "r²SCAN-D4": 9.59, "B2GP-PLYP-D3(BJ)": 9.74, "CCSD(T)": 9.8}, {"member": "e⁻ + SiH2(NHtBu) → SiH2⁺ + NHtBu + 2 e⁻", "ωB97M-V": 12.16, "PBE0-D3(BJ)": 12.27, "r²SCAN-D4": 12.25, "B2GP-PLYP-D3(BJ)": 12.2, "CCSD(T)": 12.31}, {"member": "e⁻ + PH2(NHtBu) → PH2⁺ + NHtBu + 2 e⁻", "ωB97M-V": 12.78, "PBE0-D3(BJ)": 12.94, "r²SCAN-D4": 12.92, "B2GP-PLYP-D3(BJ)": 12.81, "CCSD(T)": 12.83}, {"member": "e⁻ + AsH2(NHtBu) → AsH2⁺ + NHtBu + 2 e⁻", "ωB97M-V": 11.81, "PBE0-D3(BJ)": 11.93, "r²SCAN-D4": 11.95, "B2GP-PLYP-D3(BJ)": 11.86, "CCSD(T)": 11.87}, {"member": "e⁻ + SbH2(NHtBu) → SbH2⁺ + NHtBu + 2 e⁻", "ωB97M-V": 10.95, "PBE0-D3(BJ)": 10.98, "r²SCAN-D4": 10.98, "B2GP-PLYP-D3(BJ)": 10.96, "CCSD(T)": 10.96}], "agreement": {"margin": 0.05, "all methods": {"on_each_member's_sign": {"agree": 8, "disagree": 0}, "on_each_pair's_order": {"agree": 28, "disagree": 0}}, "PBE0-D3(BJ) against ωB97M-V": {"on_each_member's_sign": {"agree": 8, "disagree": 0}, "on_each_pair's_order": {"agree": 28, "disagree": 0}, "mean_difference": 0.0437, "mean_absolute_difference_as_percent_of_the_mean_size": 0.7, "mean_absolute_difference_in_changes_between_members_as_percent_of_their_mean_size": 6.7}, "r²SCAN-D4 against ωB97M-V": {"on_each_member's_sign": {"agree": 8, "disagree": 0}, "on_each_pair's_order": {"agree": 28, "disagree": 0}, "mean_difference": 0.0413, "mean_absolute_difference_as_percent_of_the_mean_size": 0.6, "mean_absolute_difference_in_changes_between_members_as_percent_of_their_mean_size": 5.9}, "B2GP-PLYP-D3(BJ) against ωB97M-V": {"on_each_member's_sign": {"agree": 8, "disagree": 0}, "on_each_pair's_order": {"agree": 28, "disagree": 0}, "mean_difference": 0.0288, "mean_absolute_difference_as_percent_of_the_mean_size": 0.4, "mean_absolute_difference_in_changes_between_members_as_percent_of_their_mean_size": 3.1}, "CCSD(T) against ωB97M-V": {"on_each_member's_sign": {"agree": 8, "disagree": 0}, "on_each_pair's_order": {"agree": 28, "disagree": 0}, "mean_difference": 0.0825, "mean_absolute_difference_as_percent_of_the_mean_size": 0.7, "mean_absolute_difference_in_changes_between_members_as_percent_of_their_mean_size": 5.0}}}, {"quantity": "the threshold at 0 K of dissociative attachment, with the electron on what remains, in eV", "methods_and_checks": ["A threshold is the least energy that an electron has to bring for the parts at rest, with no barrier or resonance calculated, and a negative one means that the step gives out energy. Single points in PySCF, in a triple-zeta basis with diffuse functions (quadruple zeta for CCSD(T)), on ωB97X-D3(BJ) structures, with a shared spin–orbit shift and, unless the value is vertical, zero-point energy. A member may never have been made. Each ion has the lowest form that any start reached. Other isomers weren't searched for, and may lie lower. Thresholds of attachment aren't checked against measurements."], "members": [{"member": "e⁻ + BH2(NHtBu) → BH2⁻ + NHtBu", "note": "The singlet of BH2⁻ lies too close to its triplet to be sure of its spin.", "ωB97M-V": 5.63, "PBE0-D3(BJ)": 5.32, "r²SCAN-D4": 5.05, "B2GP-PLYP-D3(BJ)": 5.64, "CCSD(T)": 5.58}, {"member": "e⁻ + AlH2(NHtBu) → AlH2⁻ + NHtBu", "ωB97M-V": 3.32, "PBE0-D3(BJ)": 3.16, "r²SCAN-D4": 3.17, "B2GP-PLYP-D3(BJ)": 3.45, "CCSD(T)": 3.3}, {"member": "e⁻ + GaH2(NHtBu) → GaH2⁻ + NHtBu", "ωB97M-V": 2.52, "PBE0-D3(BJ)": 2.47, "r²SCAN-D4": 2.42, "B2GP-PLYP-D3(BJ)": 2.72, "CCSD(T)": 2.65}, {"member": "e⁻ + InH2(NHtBu) → InH2⁻ + NHtBu", "ωB97M-V": 1.68, "PBE0-D3(BJ)": 1.57, "r²SCAN-D4": 1.49, "B2GP-PLYP-D3(BJ)": 1.77, "CCSD(T)": 1.71}, {"member": "e⁻ + SiH2(NHtBu) → SiH2⁻ + NHtBu", "ωB97M-V": 2.14, "PBE0-D3(BJ)": 2.1, "r²SCAN-D4": 2.0, "B2GP-PLYP-D3(BJ)": 2.28, "CCSD(T)": 2.14}, {"member": "e⁻ + PH2(NHtBu) → PH2⁻ + NHtBu", "ωB97M-V": 1.87, "PBE0-D3(BJ)": 1.81, "r²SCAN-D4": 1.64, "B2GP-PLYP-D3(BJ)": 1.9, "CCSD(T)": 1.82}, {"member": "e⁻ + AsH2(NHtBu) → AsH2⁻ + NHtBu", "ωB97M-V": 1.31, "PBE0-D3(BJ)": 1.27, "r²SCAN-D4": 1.12, "B2GP-PLYP-D3(BJ)": 1.39, "CCSD(T)": 1.3}, {"member": "e⁻ + SbH2(NHtBu) → SbH2⁻ + NHtBu", "ωB97M-V": 1.0, "PBE0-D3(BJ)": 0.95, "r²SCAN-D4": 0.83, "B2GP-PLYP-D3(BJ)": 1.1, "CCSD(T)": 1.03}], "agreement": {"margin": 0.05, "all methods": {"on_each_member's_sign": {"agree": 8, "disagree": 0}, "on_each_pair's_order": {"agree": 28, "disagree": 0}}, "PBE0-D3(BJ) against ωB97M-V": {"on_each_member's_sign": {"agree": 8, "disagree": 0}, "on_each_pair's_order": {"agree": 28, "disagree": 0}, "mean_difference": -0.102, "mean_absolute_difference_as_percent_of_the_mean_size": 4.2, "mean_absolute_difference_in_changes_between_members_as_percent_of_their_mean_size": 5.9}, "r²SCAN-D4 against ωB97M-V": {"on_each_member's_sign": {"agree": 8, "disagree": 0}, "on_each_pair's_order": {"agree": 28, "disagree": 0}, "mean_difference": -0.219, "mean_absolute_difference_as_percent_of_the_mean_size": 9.0, "mean_absolute_difference_in_changes_between_members_as_percent_of_their_mean_size": 8.7}, "B2GP-PLYP-D3(BJ) against ωB97M-V": {"on_each_member's_sign": {"agree": 8, "disagree": 0}, "on_each_pair's_order": {"agree": 28, "disagree": 0}, "mean_difference": 0.0975, "mean_absolute_difference_as_percent_of_the_mean_size": 4.0, "mean_absolute_difference_in_changes_between_members_as_percent_of_their_mean_size": 4.5}, "CCSD(T) against ωB97M-V": {"on_each_member's_sign": {"agree": 8, "disagree": 0}, "on_each_pair's_order": {"agree": 28, "disagree": 0}, "mean_difference": 0.0075, "mean_absolute_difference_as_percent_of_the_mean_size": 1.6, "mean_absolute_difference_in_changes_between_members_as_percent_of_their_mean_size": 4.0}}}]}